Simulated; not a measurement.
{"formula": "Fe", "space_group": "P6_3/mmc", "property": "electric field gradients and quadrupole couplings", "method": {"name": "r²SCAN", "program": "dft", "known_error": "In our tests on 74 crystals, none a known magnet or with a U, 83 quadrupole couplings lay typically 10% from the measured ones, but small ones can be far off, and in four salts with nearly degenerate d orbitals Fe's Mössbauer splittings were mostly 1.6 to 3 times too large."}, "notes": ["The gradients are for atoms at rest. Vzz is the tensor's principal value of largest size.", "The gradients are those of the magnetic state, whose order, uneven filling of the orbitals or slight distortion can give a site a gradient or an asymmetry that the structure's symmetry forbids. Where it makes a site's atoms differ, the largest is given.", "The remaining notes are on the crystal's structure and ground state.", "r²SCAN can give a metal moments that are too large, or that the real one lacks, and can choose the wrong order."], "caution": "Some of these results are doubtful; see the notes after them.", "structure": {"cell": {"a": 2.531, "c": 4.39}, "sites": [["Fe", "2c", "1/3", "2/3", 0.25]], "relaxed_in": "r²SCAN", "starting_structure": "a calculated one from the Materials Project"}, "values": {"sites": {"Fe": {"Vzz_1e21_V_per_m2": 0.14, "asymmetry": 0.0, "Vzz_axis": "along c"}}}, "ground_state": {"method": "r²SCAN", "program": "dft", "energy_above_hull_meV_per_atom": 168, "magnetic_order": "ferromagnetic"}, "notes_on_the_results": {"notes": ["At Fe, a coarser mesh of k-points changes the gradient by 20%.", "By Löwdin's projections, Fe's d orbitals hold 6.75 electrons, and dxy + dx²−y² − (dxz + dyz)/2 − dz² is −0.03, with z along the axis of Vzz. These counts move charge from anions to cations, so they compare only between sites with like neighbours, and to about 0.03 electron. A positive imbalance makes Vzz more positive, but uneven p orbitals, which aren't counted, often outweigh it.", "The remaining notes are on the crystal's structure and ground state.", "Another structure of this formula, a measured one (COD 9006587) in space group Im-3m, lies 168 meV per atom below the crystal."]}, "run_times": {"this_property": ["r²SCAN single point with electric field gradients (2 atoms, 50,336 k-points, spin-polarised): 17 s on 16 vCPUs (AMD EPYC).", "r²SCAN single point with electric field gradients (2 atoms, 19,456 k-points, spin-polarised): 48 s on 4 vCPUs (Intel Xeon).", "r²SCAN single point (2 atoms, 10,140 k-points, spin-polarised): 32 s on 4 vCPUs (Intel Xeon).", "Together these used 9.9 vCPU-minutes."]}}